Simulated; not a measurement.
{"material": "amorphous Si₅₆Y₃₆Al₈ oxide", "family": "silicate glasses and oxynitrides", "design": {"base": "Si", "second": "Y", "second_percent": 36, "third": "Al", "third_percent": 8, "fourth": null, "fourth_percent": 0, "nitrogen": 0}, "nominal_atomic_percent": {"Al": 2.88, "O": 64.03, "Si": 20.14, "Y": 12.95}, "method": "One cell of this glass, which learned potentials quenched from the melt and DFT then relaxed. One cell's values scatter about the glass's. Springs kept the hot anions from pairing. So fast a quench leaves more disorder than a real glass has, and the composition may really crystallise or unmix. VASP then calculated the cells in r²SCAN+rVV10 at one k-point, without spin. A cell counts as relaxed if no force is over 0.15 eV/Å. A learned potential proposes how the ions follow a strain or a field, and directions in which it slides are pinned. That can leave one cell's modulus a fifth too high. The moduli are Voigt's averages, an upper bound. Neighbours are counted within 1.32 times the cation's usual distance to its three nearest anions, and their means are over the cations. The mean bond length averages each kind of bond's median. The formation energy is from the elements' crystals and molecules, whose runs had their own cutoff and k-meshes, with no correction. The electrons' responses are plain r²SCAN's. The spectrum is of independent electrons on a finer mesh, with the empty bands raised by HSE06's shift. Tauc's line is fitted where α is 30,000 to 200,000 per cm, and no gap is given where it ends well below the cells' lowest transitions. The index is at 633 nm, from ε∞ in a finite field, with that spectrum's dispersion.", "check_against_measurements": {"summary": "Against measurements on dense films and bulk glasses of oxides and oxynitrides, this method's mean error, and its root-mean-square error in a change, were: density 1% low and 5% (45 cases); Young's modulus 18% low and 21% (29 cases); index 1% high and 3% (34 cases); dielectric constant κ 3% low and 37% (76 cases); Tauc gap 13% low and 23% (31 cases, and 1 with no value). Over amorphous materials of all sorts, they were 1% high and 2% for 50 bond lengths, and 1% high and 13% for 53 coordination numbers. No formation energy or thermal conductivity was compared.", "properties": {"density": {"bar": "met", "least_change_taken_as_resolved": "12%"}, "Young's modulus": {"bar": "missed, with an error in a change of 21% (23% among films), against a bar of 11% and 64% for predicting no change", "least_change_taken_as_resolved": "26%"}, "refractive index": {"bar": "missed, with an error in a change of 4.1% among films, against a bar of 3.5% and 19% for predicting no change", "least_change_taken_as_resolved": "7%"}, "dielectric constant κ": {"bar": "missed, with an error in a change of 37% (45% among films), against a bar of 15% and 90% for predicting no change", "least_change_taken_as_resolved": "57%"}, "Tauc gap": {"bar": "missed, with an error in a change of 23%, against a bar of 9% and 39% for predicting no change", "least_change_taken_as_resolved": "26%"}, "mean bond length": {"bar": "missed, with an error in a change of 2.7% among films, against a bar of 2% and 22% for predicting no change", "least_change_taken_as_resolved": "4%"}, "mean coordination number": {"bar": "missed, with an error in a change of 13% (15% among films), against a bar of 10% and 69% for predicting no change", "least_change_taken_as_resolved": "17%"}}}, "atoms_in_the_cell": {"Al": 3, "O": 64, "Si": 20, "Y": 13}, "density_g_per_cm3": 3.471, "mean_coordination": 4.861, "mean_bond_length_angstrom": 1.949, "formation_energy_ev_per_atom": -3.295, "static_dielectric_constant": 8.332, "refractive_index": 1.687, "tauc_gap_ev": 6.213, "electronic_dielectric_constant": 2.797, "hse06_gap_between_levels_at_gamma_ev": 5.53, "failures": ["It gave no elastic constants. They came out unstable, which this method's noise can cause."], "structure_from_the_learned_potential": {"cubic_cell_side_angstrom": 11.095, "positions_angstrom": {"Al": [[6.14, 1.735, 5.489], [1.507, 2.756, 7.941], [6.064, 5.121, 1.485]], "O": [[1.969, 4.344, 8.94], [10.095, 1.436, 10.38], [1.459, 9.518, 2.452], [5.326, 6.687, 1.389], [2.678, 7.967, 10.77], [6.762, 4.261, 8.511], [4.796, 4.245, 2.358], [3.925, 4.945, 7.25], [9.414, 7.315, 0.458], [6.328, 5.408, 6.177], [10.515, 0.846, 1.727], [0.294, 9.019, 0.112], [2.801, 3.305, 3.537], [8.426, 6.037, 7.651], [0.154, 6.347, 5.177], [2.475, 7.615, 5.759], [7.011, 8.459, 0.351], [6.508, 8.383, 3.023], [6.247, 4.081, 11.059], [2.214, 10.419, 9.369], [4.358, 5.311, 4.653], [1.071, 0.495, 4.36], [5.188, 3.054, 5.945], [10.823, 8.876, 4.711], [6.384, 1.492, 1.727], [4.918, 8.6, 5.766], [7.188, 8.242, 6.911], [9.989, 1.771, 5.518], [9.693, 9.404, 2.111], [1.459, 3.636, 6.388], [6.865, 10.844, 9.016], [3.39, 3.057, 0.147], [8.26, 10.959, 0.527], [9.901, 3.803, 4.047], [3.355, 10.178, 6.964], [1.516, 1.163, 0.071], [8.992, 10.683, 7.326], [4.832, 9.401, 1.222], [6.644, 0.68, 6.743], [2.946, 0.451, 2.464], [0.23, 6.414, 8.74], [2.803, 7.487, 8.318], [7.555, 5.25, 2.359], [2.962, 2.031, 8.906], [0.122, 3.343, 0.759], [2.572, 5.918, 2.902], [9.838, 8.016, 6.898], [1.312, 1.025, 7.272], [4.093, 0.644, 11.02], [4.487, 6.158, 9.881], [11.042, 7.121, 2.224], [7.569, 6.102, 10.315], [7.551, 2.336, 4.359], [4.884, 8.776, 9.433], [8.539, 8.222, 9.218], [8.344, 1.897, 8.442], [10.869, 3.098, 8.608], [8.773, 7.019, 4.653], [8.344, 3.754, 6.304], [8.342, 0.254, 3.125], [5.68, 0.845, 4.06], [8.891, 3.856, 10.034], [0.866, 9.65, 7.343], [2.912, 9.685, 4.421]], "Si": [[0.028, 1.763, 0.519], [2.036, 10.674, 3.442], [9.214, 10.91, 1.78], [7.39, 4.543, 10.028], [8.991, 2.916, 5.047], [1.984, 10.732, 7.818], [2.944, 1.684, 10.481], [3.544, 4.75, 3.307], [7.814, 0.46, 7.901], [3.781, 7.57, 9.634], [8.478, 7.679, 7.687], [4.849, 4.61, 6.02], [10.514, 8.318, 1.246], [7.012, 1.155, 3.16], [5.836, 8.176, 1.581], [9.548, 2.482, 9.308], [8.106, 7.575, 10.646], [10.171, 7.552, 5.36], [7.512, 4.835, 7.149], [3.349, 8.952, 5.792]], "Y": [[10.649, 10.731, 5.959], [2.628, 9.954, 0.551], [6.223, 10.728, 0.015], [9.457, 5.693, 2.982], [6.539, 7.395, 4.847], [4.224, 2.088, 2.012], [1.769, 5.868, 7.11], [4.17, 4.21, 9.396], [1.542, 7.628, 3.701], [0.886, 2.718, 4.579], [0.917, 8.393, 9.212], [0.252, 4.798, 10.093], [5.571, 9.627, 7.653]]}}, "structure_relaxed_by_dft": {"cubic_cell_side_angstrom": 11.052, "positions_angstrom": {"Al": [[6.088, 1.742, 5.447], [1.559, 2.845, 7.984], [6.069, 5.032, 1.544]], "O": [[1.976, 4.425, 9.016], [10.042, 1.423, 10.349], [1.434, 9.416, 2.413], [5.353, 6.612, 1.531], [2.639, 7.984, 10.688], [6.736, 4.232, 8.469], [4.825, 4.163, 2.464], [3.941, 4.95, 7.315], [9.394, 7.288, 0.382], [6.295, 5.369, 6.123], [10.453, 0.829, 1.732], [0.279, 9.024, 0.074], [2.769, 3.226, 3.59], [8.401, 6.019, 7.6], [0.162, 6.232, 5.095], [2.386, 7.603, 5.721], [6.954, 8.394, 0.349], [6.506, 8.439, 3.022], [6.195, 4.071, 11.023], [2.183, 10.478, 9.279], [4.21, 5.296, 4.703], [1.022, 0.366, 4.383], [5.11, 3.035, 5.912], [10.761, 8.738, 4.592], [6.379, 1.48, 1.696], [4.876, 8.505, 5.758], [7.166, 8.217, 6.828], [9.91, 1.67, 5.564], [9.655, 9.326, 2.094], [1.495, 3.731, 6.442], [6.801, 10.884, 8.973], [3.396, 3.09, 0.244], [8.205, 10.872, 0.514], [9.941, 3.678, 4.061], [3.34, 10.177, 6.879], [1.493, 1.229, 0.09], [8.917, 10.56, 7.325], [4.763, 9.32, 1.223], [6.645, 0.688, 6.676], [2.859, 0.438, 2.449], [0.236, 6.457, 8.699], [2.847, 7.568, 8.241], [7.618, 5.115, 2.306], [2.995, 2.125, 8.93], [0.037, 3.375, 0.781], [2.552, 5.806, 2.786], [9.817, 7.976, 6.808], [1.43, 1.175, 7.17], [4.058, 0.665, 11.019], [4.544, 6.262, 9.869], [11.028, 7.027, 2.125], [7.523, 6.079, 10.243], [7.525, 2.311, 4.331], [4.867, 8.89, 9.423], [8.471, 8.216, 9.148], [8.385, 1.907, 8.35], [10.884, 3.131, 8.639], [8.734, 6.877, 4.602], [8.324, 3.73, 6.269], [8.305, 0.201, 3.132], [5.632, 0.849, 4.015], [8.848, 3.842, 10.006], [0.841, 9.723, 7.251], [2.952, 9.6, 4.339]], "Si": [[11.045, 1.785, 0.544], [1.996, 10.567, 3.421], [9.164, 10.829, 1.765], [7.35, 4.519, 9.992], [8.969, 2.846, 5.047], [1.982, 10.792, 7.716], [2.938, 1.744, 10.498], [3.505, 4.67, 3.326], [7.794, 0.477, 7.861], [3.792, 7.643, 9.583], [8.451, 7.662, 7.622], [4.796, 4.597, 6.037], [10.484, 8.266, 1.203], [6.993, 1.134, 3.133], [5.81, 8.137, 1.605], [9.543, 2.496, 9.279], [8.057, 7.547, 10.576], [10.13, 7.424, 5.282], [7.484, 4.811, 7.107], [3.316, 8.906, 5.755]], "Y": [[10.474, 10.546, 5.84], [2.585, 9.953, 0.528], [6.154, 10.658, 11.04], [9.521, 5.524, 2.943], [6.524, 7.365, 4.796], [4.22, 2.022, 2.077], [1.781, 5.886, 7.104], [4.168, 4.285, 9.467], [1.562, 7.519, 3.627], [0.949, 2.577, 4.767], [0.903, 8.447, 9.121], [0.251, 4.893, 10.129], [5.56, 9.624, 7.579]]}}, "run_times": ["melt and quench on the learned potential PET-MAD-S 1.6 (with VASP's single points, to correct its pressure), 6 runs (100 to 103 atoms): 6,414 to 7,194 s each on 4 vCPUs (AMD EPYC).", "r²SCAN+rVV10 relaxation in VASP, 6 runs (100 to 103 atoms): 290 to 857 s each on 16 vCPUs (AMD EPYC).", "r²SCAN response to a field in VASP, 4 runs (100 atoms): 995 to 1,734 s each on 16 vCPUs (AMD EPYC, Intel Xeon).", "r²SCAN+rVV10 force constants in VASP, 4 runs (100 atoms): 445 to 740 s each on 16 vCPUs (AMD EPYC).", "r²SCAN+rVV10 elastic constants in VASP, with no result: 1,531 s on 16 vCPUs (AMD EPYC).", "HSE06 levels in VASP, 4 runs (100 atoms): 155 to 245 s each on 16 vCPUs (AMD EPYC).", "r²SCAN optical spectrum in VASP, 4 runs (100 atoms): 671 to 1,006 s each on 16 vCPUs (AMD EPYC).", "r²SCAN+rVV10 elastic constants in VASP, 5 runs (100 to 103 atoms): 727 to 1,277 s each on 16 vCPUs (AMD EPYC)."]}